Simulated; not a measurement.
{"formula": "C12H16Cl2N4O5", "space_group": "P-1", "property": "refractive index and optical absorption", "method": {"name": "r²SCAN+rVV10 by independent particles, moved to HSE06's gap, without excitons, local fields, phonons or spin–orbit coupling", "program": "dft", "known_error": "In our tests on three crystals of molecules or rare-gas atoms the refractive index was 6 to 9% too high, partly because their relaxed cells are denser than the measured ones."}, "notes": ["Local fields, which are strong in a molecule or a molecular ion, would lower the index most along its bonds, and can halve the birefringence, though they hardly changed a carbonate's.", "The onsets rest on HSE06's gap, which is too narrow in such crystals, and leave out excitons, which lower a real edge and so take back much of that error, or reverse it. In our two tests, that gap lay 0.3 and 0.4 eV above the measured edge of absorption.", "Coordinates of k are in the reciprocal axes of the conventional cell.", "The remaining notes are on the crystal's structure and ground state.", "In a crystal of molecules, the gap in r²SCAN+rVV10 was typically 35 to 45% narrower than by G₀W₀ in our tests."], "structure": {"cell": {"a": 7.744, "b": 9.028, "c": 10.946, "alpha": 80.75, "beta": 80.99, "gamma": 83.11}, "sites": [["C", "2i", 0.0215, 0.2498, 0.3028], ["C", "2i", 0.0211, 0.713, 0.8182], ["C", "2i", 0.0703, 0.6702, 0.6074], ["C", "2i", 0.1499, 0.5985, 0.8487], ["C", "2i", 0.1575, 0.1085, 0.7258], ["C", "2i", 0.1866, 0.0702, 0.8499], ["C", "2i", 0.1923, 0.5604, 0.9775], ["C", "2i", 0.241, 0.5168, 0.7531], ["C", "2i", 0.2479, 0.0226, 0.6399], ["C", "2i", 0.3061, 0.951, 0.8864], ["C", "2i", 0.3369, 0.9091, 0.0176], ["C", "2i", 0.4023, 0.8672, 0.7939], ["H", "2i", 0.0485, 0.2254, 0.109], ["H", "2i", 0.0491, 0.6892, 0.5106], ["H", "2i", 0.0661, 0.203, 0.697], ["H", "2i", 0.1224, 0.1604, 0.3261], ["H", "2i", 0.1145, 0.135, 0.9199], ["H", "2i", 0.1449, 0.6241, 0.1408], ["H", "2i", 0.2243, 0.6929, 0.2999], ["H", "2i", 0.2313, 0.5181, 0.3228], ["H", "2i", 0.2338, 0.0398, 0.5417], ["H", "2i", 0.2631, 0.9523, 0.1835], ["H", "2i", 0.2619, 0.5004, 0.5665], ["H", "2i", 0.3988, 0.3671, 0.8548], ["H", "2i", 0.4243, 0.3503, 0.6959], ["H", "2i", 0.4171, 0.3013, 0.2565], ["H", "2i", 0.4312, 0.8443, 0.6084], ["H", "2i", 0.4479, 0.279, 0.0966], ["O", "2i", 0.109, 0.6537, 0.0537], ["O", "2i", 0.168, 0.608, 0.2817], ["O", "2i", 0.2331, 0.9889, 0.0965], ["O", "2i", 0.2935, 0.452, 0.0107], ["O", "2i", 0.4486, 0.8093, 0.0508], ["N", "2i", 0.1969, 0.5605, 0.6363], ["N", "2i", 0.3649, 0.4036, 0.7685], ["N", "2i", 0.3636, 0.906, 0.675], ["N", "2i", 0.4773, 0.2466, 0.1845], ["Cl", "2i", 0.3072, 0.8786, 0.3575], ["Cl", "2i", 0.3642, 0.3481, 0.4496]], "relaxed_in": "r²SCAN+rVV10", "starting_structure": "a measured one from the Crystallography Open Database"}, "values": {"refractive_index_at_long_wavelengths": 1.77, "electronic_permittivity": 3.15, "refractive_index_at_589_nm": 1.83, "refractive_index_at_589_nm_by_polarisation": {"at 39° from a": 1.53, "at 40° from c": 1.92, "at 50° from c": 2.01}, "birefringence_at_long_wavelengths": 0.42, "birefringence_at_589_nm": 0.482, "abbe_number": 17, "onset_of_direct_absorption_at_1_per_μm_eV": 3.74, "onset_above_band_gap_eV": 0.1, "onset_of_direct_absorption_at_10_per_μm_eV": 3.86, "direct_absorption_at_589_nm_per_μm": 0, "efficiency_of_an_ideal_solar_cell_0.5_μm_thick_by_direct_absorption_percent": 0.4}, "ground_state": {"method": "r²SCAN+rVV10", "program": "dft", "energy_above_hull_meV_per_atom": 156, "magnetic_order": "none"}, "notes_on_the_results": {"notes": ["Every transition is moved up by 0.78 eV, which makes the least direct gap 3.67 eV, as in HSE06. The band gap in HSE06 is 3.64 eV, and without phonons nothing is absorbed between the two.", "The transition across r²SCAN+rVV10's least direct gap, at the zone-boundary point k = (0, 0, 0.5), is forbidden or nearly so: its Kane energy 2|p|²/m is under 0.01 eV. The first transition at that point whose mean Kane energy is 1 eV or more lies 0.30 eV higher.", "Some polarisation reaches 1 per μm at 3.71 eV, and at 3.88 eV all of them do, a spread of 0.17 eV. The first polarisation lies at 36° from c and the last at 35° from b, 54° apart. In between, the strongest absorption falls back to 1.9 per μm, at 3.79 eV.", "Up to 11 eV, the mean ε₂, smoothed by 0.1 eV, has 5 peaks, of which the lowest in energy and the most prominent are 3.8 at 4.0 eV, 2.3 at 5.1 eV, 2.1 at 6.1 eV and 2.1 at 7.4 eV."]}, "run_times": {"this_property": ["HSE06 single point with band energies (78 atoms, 12 k-points, bands at 6 k-points): 89 s on 32 vCPUs (Intel Xeon).", "r²SCAN+rVV10 single point with independent-particle optics (78 atoms, 30 k-points, 311 bands, k·p interpolation between the k-points): 2.0 min on 16 vCPUs (Intel Xeon).", "r²SCAN+rVV10 single point with independent-particle optics (78 atoms, 30 k-points, 1 k-point for the optics, 108 empty bands): 69 s on 16 vCPUs (Intel Xeon).", "Together these used 97 vCPU-minutes."]}}